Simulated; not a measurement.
{"material": "amorphous SiO₂/largely crystalline HfO₂ with an oxide layer of 75% Tc and 25% Nb", "family": "dipole layers between amorphous silica and largely crystalline hafnia", "design": {"dopant": "Nb", "codopant": "Tc", "share": 75}, "added_cations_1e14_per_cm2": {"Nb": 1.81, "Tc": 5.44}, "method": "Learned potentials made this structure. NEP89 quenched the two films, and PET-MAD relaxed them, and then, with every mass set to 25 u, melted the middle of the stack at 5000 K, held it at 3200 K for 4.5 ps, cooled it to 1400 K in 9 ps and then to 100 K, and relaxed it. r²SCAN at 500 eV (PAW, Γ point, dipole correction) then relaxed it for up to 12 steps, towards 0.12 eV/Å. Atoms tagged 0 stayed where the potentials put them, and those tagged 2 moved as one body. The undoped stacks' and crystalline oxides' values were calculated beforehand in the DFT code, with the same PAW files. A threshold shift is the vacuum step of a blank, which is the same stack with a layer of HfO₂, less this stack's. In trials with Tc alone, no chain of bonds joined the silica to the hafnia in 8 of 11 cells. The shift of such a cell is that of two separate faces with the oxide between them, and not of a bonded gate stack.", "check_against_measurements": "This method missed its check: for six elements, differences between mean shifts were 0.32 V off, where 0.25 was allowed and predicting no change gives 0.44. That supports a large change's direction, and not its size. The other quantities are unchecked. No measured shift was compared for Nb. No measured shift was compared for Tc.", "limits": "There is no silicon channel, gate metal or fixed charge, and the layer was put at the interface by hand. The potentials have no explicit long-range electrostatics. PET-MAD's energies favour large dipoles more than r²SCAN's do, so it probably exaggerates differences between layers. The slab's free faces can set its gap. The melt's height is fixed by an assumed volume for each oxide, which the added thickness mostly repeats.", "note": "This is one small glass. Its step scatters from glass to glass by 0.6 to 1.2 V, depending on the layer, so only the mean of many is a prediction. A state's shares are as the DFT code divides it among the atoms, and another division would give other shares.", "zero_of_the_shifts": "The blank only adds HfO₂ to HfO₂, which should shift nothing, yet its vacuum step lies 0.26 ± 0.05 V from that of the stack with no layer, for an unknown cause. So the zero of these shifts is unsure by about that much, and those from the blank were mostly more negative than the measured ones.", "r2SCAN": {"vacuum_step_hafnia_less_silica_eV": -1.157, "slab_gap_eV": 1.002, "highest_filled_state_shares": {"O": 0.96, "Si": 0.0, "Hf": 0.04, "Tc": 0.0, "Nb": 0.0}, "lowest_empty_state_shares": {"O": 0.46, "Si": 0.0, "Hf": 0.02, "Tc": 0.5, "Nb": 0.01}, "threshold_shift_V": 0.159, "largest_force_left_eV_per_angstrom": 0.214, "dopants": {"Nb": {"effective_coordination_number": 3.72, "oxygen_bond_angstrom": 1.848, "share_of_its_oxygens_on_Si": 0.14, "share_of_its_oxygens_on_Hf": 0.29}, "Tc": {"effective_coordination_number": 4.15, "oxygen_bond_angstrom": 1.74, "share_of_its_oxygens_on_Si": 0.04, "share_of_its_oxygens_on_Hf": 0.59}}, "Si_O_Si_bridges": 47, "oxygens_on_one_Si": 2, "O_O_bonds": 0}, "structure_from_the_learned_potentials": {"cell_angstrom": [10.5, 10.5, 32.0], "elements": "O O Si Si Si Si O Si O O O Si O O O O O O O O Si Si Si Si O O O O O O O Si O O O O O O Si O Si O O O Si Si Si Si O O Si Si Si O O O Si O O O O O O Si Si Si O O O O O O Hf O O O Hf O Hf O O Hf Hf O Hf O O O O Hf O Hf Hf O O O O O O O O O O O O O O O O Hf O O Hf Hf O Hf O O O O Hf Hf Hf O Hf Hf Hf Hf O O O O O O Hf O O O O Hf Hf O O Hf Tc Nb O Tc O O O Tc O O O Nb O O O O Tc O O O O O O O O Tc Tc O O O O O O O", "tags": "0100001111100111010100100100001000100110110110111110111110110001001100001121112222212221222111221122212121111112122221121212122112112221121121211111111111111111111111111111111111", "positions_angstrom": [[1.488, 1.186, 7.078], [3.676, 1.354, 10.191], [5.208, 3.607, 6.422], [2.001, 6.512, 8.643], [0.108, 1.765, 7.772], [2.524, 10.424, 6.852], [0.302, 3.698, 11.223], [8.046, 0.982, 12.005], [3.409, 3.321, 11.767], [3.874, 1.045, 13.004], [6.966, 2.19, 12.167], [10.142, 4.735, 8.072], [2.964, 9.984, 8.371], [9.5, 8.607, 10.485], [1.388, 0.363, 16.259], [8.179, 0.071, 13.339], [0.076, 7.246, 5.278], [9.021, 8.102, 12.926], [6.92, 10.474, 6.291], [6.292, 8.881, 12.733], [5.449, 0.636, 6.624], [6.545, 5.991, 6.564], [4.13, 4.738, 11.655], [3.738, 6.014, 6.287], [5.057, 3.62, 8.039], [6.61, 3.792, 10.063], [7.717, 6.801, 5.808], [5.443, 2.107, 5.945], [2.614, 6.814, 5.454], [1.752, 9.341, 5.92], [4.861, 9.666, 10.316], [5.653, 4.68, 9.102], [9.348, 0.839, 7.263], [1.266, 7.563, 7.647], [6.795, 8.031, 10.45], [9.539, 5.99, 7.252], [3.376, 6.123, 7.872], [4.102, 7.912, 11.846], [9.579, 4.729, 10.958], [9.103, 8.836, 6.393], [5.494, 8.597, 11.333], [0.268, 1.732, 9.383], [10.342, 3.314, 7.292], [9.499, 1.549, 11.689], [6.854, 3.746, 11.667], [9.23, 7.217, 6.208], [3.182, 1.737, 11.696], [7.759, 9.009, 13.446], [4.501, 5.223, 10.127], [9.192, 4.553, 9.382], [0.317, 2.097, 10.97], [4.172, 0.146, 9.25], [2.63, 7.236, 11.618], [8.296, 4.436, 11.906], [10.074, 6.204, 11.325], [3.71, 9.417, 21.922], [10.112, 7.751, 11.756], [7.96, 9.428, 8.488], [1.588, 1.433, 11.697], [7.62, 10.498, 10.795], [6.523, 4.466, 5.996], [3.907, 4.44, 5.859], [3.986, 0.092, 6.105], [7.991, 9.1, 10.047], [1.427, 7.761, 6.03], [8.323, 10.082, 7.061], [5.612, 4.557, 12.361], [2.983, 5.757, 12.216], [5.176, 6.732, 6.097], [1.083, 5.178, 8.683], [6.45, 5.825, 8.214], [5.37, 0.556, 8.244], [4.456, 3.806, 22.598], [6.028, 2.77, 22.561], [7.485, 4.155, 24.899], [3.893, 7.007, 20.742], [5.647, 9.664, 21.232], [9.224, 5.374, 22.932], [7.486, 7.936, 26.278], [0.49, 6.689, 24.697], [3.985, 4.161, 24.909], [5.736, 5.271, 25.182], [3.983, 7.939, 26.284], [9.198, 0.161, 23.108], [5.736, 0.027, 25.191], [0.485, 4.16, 24.908], [9.235, 1.39, 26.671], [5.742, 7.972, 22.47], [2.234, 1.395, 26.678], [3.985, 2.691, 26.302], [5.735, 1.392, 26.669], [2.217, 3.802, 20.128], [7.403, 6.864, 22.623], [9.903, 9.955, 20.576], [2.235, 9.087, 26.715], [2.235, 3.839, 26.722], [3.584, 7.309, 18.031], [0.166, 7.376, 20.954], [9.232, 3.835, 26.72], [0.488, 9.414, 24.899], [3.978, 1.442, 24.715], [5.572, 5.428, 23.088], [2.234, 6.644, 26.662], [4.757, 8.799, 16.212], [7.484, 1.437, 24.713], [4.026, 4.381, 20.775], [1.951, 5.83, 19.688], [4.488, 1.07, 21.207], [6.045, 0.009, 23.02], [7.529, 1.389, 22.569], [1.715, 8.011, 22.785], [3.973, 6.69, 24.698], [7.653, 6.681, 19.041], [0.487, 7.937, 26.283], [5.737, 9.083, 26.71], [2.235, 0.033, 25.196], [7.485, 9.41, 24.892], [7.569, 5.77, 20.927], [2.054, 3.662, 15.941], [3.983, 9.414, 24.899], [9.121, 4.376, 21.027], [0.485, 2.69, 26.303], [0.641, 6.229, 22.547], [9.236, 6.64, 26.65], [10.448, 9.28, 22.321], [9.235, 5.271, 25.182], [2.235, 5.277, 25.187], [3.676, 7.434, 22.692], [3.016, 2.118, 19.11], [5.738, 3.837, 26.721], [3.99, 1.022, 16.594], [0.594, 4.464, 21.295], [5.733, 6.643, 26.649], [0.487, 1.442, 24.716], [7.485, 2.688, 26.299], [3.483, 4.626, 18.312], [2.566, 2.513, 21.899], [9.234, 9.08, 26.708], [2.508, 5.513, 23.016], [0.383, 6.968, 19.032], [9.237, 0.027, 25.192], [9.119, 8.065, 18.574], [7.483, 6.684, 24.695], [8.394, 9.855, 19.409], [6.403, 9.018, 16.356], [4.747, 1.27, 14.779], [9.408, 5.566, 19.176], [7.421, 3.172, 17.838], [6.822, 7.576, 17.268], [9.032, 7.99, 22.794], [1.222, 7.944, 12.174], [0.336, 9.784, 16.991], [9.866, 3.862, 16.175], [5.835, 2.546, 18.405], [1.215, 8.716, 18.091], [4.401, 1.201, 18.407], [7.371, 4.848, 17.475], [9.618, 0.221, 17.857], [2.312, 7.181, 10.038], [7.224, 0.451, 20.69], [2.814, 0.666, 21.639], [4.74, 10.107, 19.212], [6.92, 10.151, 17.595], [1.887, 0.196, 20.34], [8.78, 2.678, 21.765], [7.883, 2.232, 16.548], [5.382, 2.85, 14.883], [10.129, 8.871, 15.777], [5.687, 5.982, 19.057], [3.939, 6.108, 19.138], [0.822, 4.238, 16.924], [6.152, 0.126, 15.121], [1.818, 0.135, 23.028], [7.088, 8.386, 20.134], [0.846, 3.456, 18.501], [8.516, 3.017, 19.153], [7.525, 8.486, 14.976], [0.897, 5.978, 17.121]]}, "structure_after_r2SCAN": {"cell_angstrom": [10.5, 10.5, 32.0], "elements": "O O Si Si Si Si O Si O O O Si O O O O O O O O Si Si Si Si O O O O O O O Si O O O O O O Si O Si O O O Si Si Si Si O O Si Si Si O O O Si O O O O O O Si Si Si O O O O O O Hf O O O Hf O Hf O O Hf Hf O Hf O O O O Hf O Hf Hf O O O O O O O O O O O O O O O O Hf O O Hf Hf O Hf O O O O Hf Hf Hf O Hf Hf Hf Hf O O O O O O Hf O O O O Hf Hf O O Hf Tc Nb O Tc O O O Tc O O O Nb O O O O Tc O O O O O O O O Tc Tc O O O O O O O", "tags": "0100001111100111010100100100001000100110110110111110111110110001001100001121112222212221222111221122212121111112122221121212122112112221121121211111111111111111111111111111111111", "positions_angstrom": [[1.488, 1.186, 7.078], [3.642, 1.386, 10.126], [5.208, 3.607, 6.422], [2.001, 6.512, 8.643], [0.108, 1.765, 7.772], [2.524, 10.424, 6.852], [0.265, 3.708, 11.226], [8.01, 0.981, 11.996], [3.381, 3.335, 11.728], [3.804, 1.006, 12.885], [6.932, 2.189, 12.166], [10.142, 4.735, 8.072], [2.964, 9.984, 8.371], [9.457, 8.62, 10.524], [1.007, 0.731, 16.686], [8.169, 0.064, 13.321], [0.076, 7.246, 5.278], [8.986, 8.074, 12.964], [6.92, 10.474, 6.291], [6.28, 8.866, 12.721], [5.449, 0.636, 6.624], [6.545, 5.991, 6.564], [4.116, 4.747, 11.644], [3.738, 6.014, 6.287], [5.057, 3.62, 8.039], [6.601, 3.786, 10.065], [7.717, 6.801, 5.808], [5.443, 2.107, 5.945], [2.614, 6.814, 5.454], [1.752, 9.341, 5.92], [4.841, 9.698, 10.347], [5.653, 4.68, 9.102], [9.348, 0.839, 7.263], [1.266, 7.563, 7.647], [6.754, 8.034, 10.428], [9.539, 5.99, 7.252], [3.376, 6.123, 7.872], [4.072, 7.93, 11.844], [9.546, 4.741, 10.956], [9.103, 8.836, 6.393], [5.471, 8.601, 11.33], [0.245, 1.74, 9.377], [10.342, 3.314, 7.292], [9.454, 1.554, 11.655], [6.83, 3.744, 11.67], [9.23, 7.217, 6.208], [3.132, 1.761, 11.616], [7.735, 9.011, 13.456], [4.502, 5.237, 10.124], [9.178, 4.57, 9.378], [0.272, 2.113, 10.955], [4.172, 0.146, 9.25], [2.604, 7.242, 11.624], [8.268, 4.442, 11.908], [10.041, 6.214, 11.33], [2.951, 9.427, 21.624], [10.078, 7.753, 11.779], [7.96, 9.428, 8.488], [1.546, 1.449, 11.666], [7.569, 10.499, 10.79], [6.523, 4.466, 5.996], [3.907, 4.44, 5.859], [3.986, 0.092, 6.105], [7.956, 9.105, 10.046], [1.427, 7.761, 6.03], [8.323, 10.082, 7.061], [5.589, 4.557, 12.359], [2.975, 5.767, 12.214], [5.176, 6.732, 6.097], [1.083, 5.178, 8.683], [6.45, 5.825, 8.214], [5.37, 0.556, 8.244], [3.666, 3.812, 22.269], [5.197, 2.709, 22.235], [6.719, 4.094, 24.573], [3.127, 7.077, 20.39], [4.9, 9.601, 20.895], [8.508, 5.317, 22.608], [6.72, 7.875, 25.952], [-0.276, 6.628, 24.37], [3.219, 4.099, 24.582], [4.97, 5.21, 24.856], [3.217, 7.878, 25.958], [8.419, 0.11, 22.791], [4.97, -0.034, 24.865], [-0.281, 4.098, 24.582], [8.469, 1.329, 26.345], [4.979, 7.928, 22.163], [1.468, 1.334, 26.352], [3.219, 2.63, 25.976], [4.969, 1.331, 26.342], [1.518, 3.825, 19.67], [6.638, 6.814, 22.295], [9.226, 9.909, 20.307], [1.469, 9.026, 26.389], [1.469, 3.778, 26.395], [2.95, 7.376, 17.661], [-0.565, 7.322, 20.664], [8.466, 3.774, 26.394], [-0.278, 9.352, 24.572], [3.212, 1.38, 24.389], [4.82, 5.399, 22.764], [1.468, 6.583, 26.336], [4.359, 8.878, 15.565], [6.718, 1.376, 24.387], [3.251, 4.403, 20.443], [1.241, 5.864, 19.317], [3.767, 0.997, 20.688], [5.258, -0.034, 22.69], [6.734, 1.351, 22.262], [0.984, 7.954, 22.5], [3.207, 6.628, 24.372], [6.939, 6.63, 18.757], [-0.279, 7.876, 25.957], [4.971, 9.022, 26.384], [1.469, -0.028, 24.87], [6.719, 9.349, 24.566], [6.84, 5.689, 20.62], [1.454, 4.011, 15.426], [3.218, 9.353, 24.572], [8.411, 4.326, 20.728], [-0.281, 2.629, 25.977], [-0.086, 6.165, 22.226], [8.47, 6.579, 26.324], [9.698, 9.23, 22.07], [8.469, 5.21, 24.856], [1.469, 5.216, 24.861], [2.934, 7.4, 22.392], [2.339, 2.13, 18.743], [4.972, 3.776, 26.395], [3.671, 1.03, 16.397], [-0.094, 4.405, 20.919], [4.967, 6.582, 26.323], [-0.279, 1.381, 24.39], [6.719, 2.627, 25.973], [2.769, 4.684, 17.967], [1.923, 2.472, 21.611], [8.468, 9.019, 26.382], [1.781, 5.456, 22.688], [-0.366, 6.971, 18.735], [8.471, -0.034, 24.865], [8.377, 8.036, 18.274], [6.718, 6.622, 24.368], [7.706, 9.803, 19.168], [5.95, 9.011, 16.069], [4.554, 1.281, 14.67], [8.693, 5.551, 18.886], [6.807, 3.118, 17.616], [6.106, 7.496, 16.935], [8.271, 7.934, 22.485], [1.192, 7.94, 12.182], [-0.131, 10.024, 16.928], [9.249, 3.983, 15.6], [5.297, 2.436, 18.288], [0.525, 8.771, 17.974], [3.777, 1.132, 18.266], [6.687, 4.789, 17.265], [8.928, 0.238, 17.642], [2.293, 7.18, 10.044], [6.477, 0.393, 20.379], [2.104, 0.655, 21.334], [3.98, 9.925, 18.877], [6.236, 10.057, 17.451], [1.148, 0.288, 20.028], [7.98, 2.65, 21.459], [7.348, 2.224, 16.329], [5.102, 2.894, 14.8], [10.012, 9.363, 15.43], [4.957, 5.99, 18.783], [3.218, 6.179, 18.788], [0.157, 4.404, 16.41], [6.029, 0.196, 14.964], [1.05, 0.108, 22.687], [6.397, 8.317, 19.893], [0.204, 3.557, 17.953], [7.954, 2.996, 18.884], [7.406, 8.555, 14.996], [0.109, 6.124, 16.756]]}, "run_times": ["melt and quench of 2 cells with the learned potential PET-MAD, 64 runs (178 atoms): 2,289 to 5,426 s each on 4 vCPUs (AMD EPYC, Intel Xeon).", "r²SCAN relaxation, 127 runs (178 atoms): 216 to 880 s each on 16 vCPUs (AMD EPYC, Intel Xeon).", "HSE06 single point, 4 runs (178 atoms): 954 to 1,669 s each on 16 vCPUs (AMD EPYC, Intel Xeon)."]}